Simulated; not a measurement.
{"formula": "Ag3AuSn6", "space_group": "P2_1/c", "property": "relaxed structure and formation energy", "method": {"name": "r²SCAN", "program": "dft", "known_error": "On alloys and other crystals with few anions or none in our tests, it missed measured formation enthalpies by 0.05 eV per atom and volumes by 1.5% on average. Its competing phases and elements may have used any of our builds. Put on one zero, their energies agreed within 0.13 meV per atom in nine of ten, but about one magnetic run in fifty ended in another state."}, "notes": ["The values with spin–orbit coupling rest on a further run, with no atom moved. All the others leave it out.", "The hull is built from a list of measured and predicted phases of these elements, in the same method. Most of those were relaxed by a learned potential and then loosely by DFT, which in a few left the potential's cell as it was.", "In our tests the cohesive energies of 22 transition metals missed by 0.4 eV per atom on average, and a compound carries its elements' errors in proportion.", "The states at the Fermi level are averaged over about 0.1 eV.", "A label such as Ag1 counts that element's sites, in the structure's order.", "The formation energy is relative to fcc Ag, fcc Au and grey Sn.", "Our list of phases has no other structure of this formula, so none was compared.", "r²SCAN puts grey tin, the reference for Sn, about 0.1 eV per atom too far below white tin, the metal (against the real difference in Mehl et al., arXiv:2010.07168). So a metal's formation energy can be about 0.1 eV too high for each Sn atom, as our fit to measured intermetallics also finds, with a wide scatter. That changes its energy above the hull only where elemental Sn is a competing phase."], "values": {"formation_energy_eV_per_atom": 0.082, "energy_above_hull_meV_per_atom": 111, "cohesive_energy_eV_per_atom": 3.08, "band_gap_eV": 0.0, "states_at_fermi_level_per_eV_per_atom": 0.42, "unenhanced_sommerfeld_coefficient_mJ_per_K2_per_mol_of_atoms": 0.99, "density_g_per_cm3": 8.65, "volume_Å3_per_atom": 23.66, "magnetic_order": "none", "formation_energy_with_spin_orbit_eV_per_atom": 0.081, "band_gap_with_spin_orbit_eV": 0.0, "states_at_fermi_level_with_spin_orbit_per_eV_per_atom": 0.42, "dimensions_of_bonding": 3, "is_polar": false, "nearest_neighbours_Å": {"Ag–Sn": 2.79, "Au–Sn": 2.8}, "neighbours": {"Ag1": "6 Sn (2 at 2.82, 2 at 2.87 and 2 at 2.89 Å) and 2 Ag at 3.03 Å", "Ag2": "8 Sn (6 at 2.79 to 3.05 and 2 at 3.55 to 3.62 Å), 1 Ag at 3.03 Å and 1 Au at 3.03 Å", "Au": "6 Sn (2 at 2.80, 2 at 2.84 and 2 at 2.86 Å) and 2 Ag at 3.03 Å", "Sn1": "3 Ag (1 at 2.79, 1 at 2.82 and 1 at 2.88 Å), 1 Au at 2.80 Å and 6 Sn at 3.37 to 3.56 Å", "Sn2": "1 Au at 2.86 Å, 3 Ag (1 at 2.88, 1 at 2.89 and 1 at 3.05 Å) and 6 Sn at 3.16 to 3.70 Å [1 more Ag at 3.62 Å]", "Sn3": "1 Au at 2.84 Å, 4 Ag (3 at 2.87 to 3.01 and 1 at 3.55 Å) and 6 Sn at 3.12 to 3.70 Å"}, "lowest_mixture_of_other_formulas": [{"formula": "Sn", "share_of_atoms": 0.45}, {"formula": "Ag", "share_of_atoms": 0.3}, {"formula": "Au2Sn3", "space_group": "Pnma", "share_of_atoms": 0.25, "formation_energy_eV_per_atom": -0.115, "structure_is_from": "our own calculations"}], "energy_above_that_mixture_meV_per_atom": 111}, "structure": {"cell": {"a": 7.361, "b": 6.639, "c": 12.08, "beta": 126.72}, "sites": [["Ag", "2a", 0, 0, 0], ["Ag", "4e", 0.2817, 0.2284, 0.7494], ["Au", "2d", 0.5, 0, 0.5], ["Sn", "4e", 0.0817, 0.5986, 0.7533], ["Sn", "4e", 0.2332, 0.6173, 0.0899], ["Sn", "4e", 0.4395, 0.1225, 0.0843]], "relaxed_in": "r²SCAN", "before_relaxation": {"source": "a calculated one from the Alexandria database", "space_group": "P2_1/c", "cell": {"a": 7.2, "b": 6.938, "c": 12.102, "beta": 126.49}, "sites": [["Ag", "2a", 0, 0, 0], ["Ag", "4e", 0.2866, 0.2331, 0.745], ["Au", "2d", 0.5, 0, 0.5], ["Sn", "4e", 0.0715, 0.5878, 0.7511], ["Sn", "4e", 0.2224, 0.6231, 0.0872], ["Sn", "4e", 0.4538, 0.1255, 0.0854]]}}, "notes_on_the_results": {"notes": ["DFT reaches this structure both by itself and after a learned potential has taken the relaxation's first steps. No distortion of lower symmetry was looked for, except any that an order of spins or orbitals brings, so the crystal may be unstable against one.", "No lower state came from starting with parallel spins."]}, "run_times": {"relaxation_and_ground_state": ["The learned potential PET-MAD, first guess at the structure, which DFT may not use (20 atoms): 12 s on 4 vCPUs (Intel Xeon).", "r²SCAN single point, 2 runs (20 atoms, 24 k-points, spin-polarised): 39 to 41 s each on 4 vCPUs (Intel Xeon).", "r²SCAN single point, 4 runs (20 atoms): from 7 s (72 k-points, light settings) to 32 s (200 k-points) on 16 vCPUs, summing to 84 s.", "r²SCAN relaxation, 4 runs (20 atoms): from 17 s (36 k-points, 9 steps) to 1.7 min (200 k-points, 6 steps) on 16 vCPUs, summing to 3.4 min.", "r²SCAN single point with band energies (20 atoms, 96 k-points, bands at 160 k-points): 51 s on 16 vCPUs (Intel Xeon).", "r²SCAN single point with density of states (20 atoms, 48 k-points, 384-point k-mesh for the density of states): 38 s on 16 vCPUs (Intel Xeon).", "r²SCAN+SOC single point with density of states (20 atoms, 48 k-points, 384-point k-mesh for the density of states): 90 s on 16 vCPUs (Intel Xeon).", "Together these used 2.2 vCPU-hours."]}}